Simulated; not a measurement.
{"film": "amorphous SiOCN with 11% H", "guest": "V", "charge": "0", "method": "Plane-wave PAW DFT in our DFT code, at Γ, in fixed periodic cells with one added atom of the guest. Many starts were proposed by a learned potential, and r²SCAN found every structure here, with a cutoff of 330 eV, coarse grids and a held total spin. Energies are single points at those structures, with a free spin and the program's search for lower electronic states, in r²SCAN, r²SCAN+rVV10 and PBEsol at 570 eV, and in HSE06 and DD-PBE0 at 510 eV. (The cutoffs are smooth, and the program's warnings quote their upper ends, 10% higher.) Another method may prefer another site, spin or path than r²SCAN's. DD-PBE0 is PBE0 with 1/ε∞ of exact exchange, here 0.36. A full shell with a wide gap was tested for a magnetic state only in r²SCAN. There is no spin–orbit coupling, and no thermal or zero-point term. A cell's highest filled and lowest empty Kohn–Sham levels are given where they lie at the guest, shifted for its images, which can put them outside the gap.", "cells": "The film is modelled by 5 periodic cells, with no surface, which were chosen from 12 for a low energy and a wide gap. Each was built from chosen groups, with no dangling bond, by Wooten, Winer and Weaire's bond switching on our own rough springs, at a chosen 2.25 g/cm³, so its chemistry is assumed, and a deposited film has more defects. The learned potential PET-MAD-S 1.6 then relaxed each, with or without a brief anneal, and kept whichever of 40 or more local disturbances lowered it, and r²SCAN+rVV10 relaxed it to zero stress. This record uses 3 of them.", "check_against_measurements": "This film and charge haven't been checked. In the method's main check, which it missed, singly charged ions' barriers in SiO₂ and As₂Se₃ were about a quarter too low. Six looser comparisons were from 56% too low to 31% too high, and four disputed or doubtful measurements were missed by factors of 2 to 9.", "known_errors": "Cells' barriers scatter by a median 21% of their mean. A missed chain leaves a barrier too high, and a missed site too low. Searched twice as hard from another seed, 11 barriers under 2.8 eV moved by a mean of 7% (37% at worst). Higher ones are usually too high: 11 moved by a mean of 12% (39% at worst), mostly downwards. The RPA, at r²SCAN's structures, differed from 113 full shells' barriers by a mean of 4%, and VASP's r²SCAN from 14 barriers by 1%. In cells four times as large, 9 barriers at charge +1 moved by a mean of 1.4%, and 3 other saddles weren't found again. Real films have rarer and deeper traps, and other defects, than a few small cells do.", "film_alone": {"atoms_in_a_cell": {"Si": 40, "O": 40, "N": 18, "C": 10, "H": 14}, "density_g_per_cm3": 2.35, "r²SCAN_permittivity_at_Γ_as_a_median_of_three_cells": {"static": 4.79, "optical": 2.75}, "gap_at_Γ_eV": {"r²SCAN": 4.75, "r²SCAN+rVV10": 4.66, "PBEsol": 4.15, "HSE06": 5.63, "DD-PBE0": 7.36}}, "definitions": "A cell's barrier is the highest top on the lowest chain of hops found that takes the guest from its lowest site to a site at least 10 Å away, and counts from the lowest site. The search, in r²SCAN, pulled the guest from the low sites in many directions, ran elastic bands between some of them, converged the saddles that mattered, and relaxed to both sides of each. The other methods were run only at the first site and r²SCAN's one or two highest tops, so they can miss their own highest. It's that atom's own barrier, with no field and no other defect. The charge is the whole cell's, and the barrier has no correction for its images. The film's strain energy is that of its atoms as they stand, with the guest taken away, over the untouched film. Its lasting change compares the last site with the first, each emptied and relaxed. Two of the film's atoms count as bonded up to 0.33 Å over their covalent radii's sum, unless both are Si, Ge, B or P and they share two or more N, O or C neighbours. A bond is listed as broken or made only if their distance also changes by over 0.5 Å, and a metal's contacts with metals, Si or Ge aren't listed.", "this_charge's_mean_energy_over_the_stablest_at_mid-gap_eV": {"r²SCAN": 0.0, "HSE06": 0.0}, "mean_barrier_eV": {"r²SCAN": 2.47, "r²SCAN+rVV10": 2.47, "PBEsol": 2.36, "HSE06": 2.4, "DD-PBE0": 2.54}, "methods_spread_percent_of_r²SCAN's": 7, "methods_agree_on_the_cells'_order": true, "rates": {"about": "log₁₀ of the rate a second of such a move, from each method's mean barrier, with an assumed prefactor of 10¹³ a second, no field, and the film and the charge unchanged. An error of 0.2 eV is 1.5 powers of ten at 400 °C.", "100 °C": {"r²SCAN": -20.4, "r²SCAN+rVV10": -20.4, "PBEsol": -18.9, "HSE06": -19.4, "DD-PBE0": -21.3, "r²SCAN's_slowest_and_fastest_cells": [-31.0, -9.1]}, "400 °C": {"r²SCAN": -5.5, "r²SCAN+rVV10": -5.5, "PBEsol": -4.7, "HSE06": -5.0, "DD-PBE0": -6.0, "r²SCAN's_slowest_and_fastest_cells": [-11.4, 0.7]}}, "by_cell": {"cell 1": {"search": "578 pulls and 21 bands met 194 sites and 35 converged saddles, in 16,492 force calls, of which the last 4,153 gained little or nothing.", "barrier_eV": {"r²SCAN": 1.64, "r²SCAN+rVV10": 1.68, "PBEsol": 1.59, "HSE06": 1.54, "DD-PBE0": 1.67}, "r²SCAN": {"lowest_site": {"film's_bonds_changed": {"broken": {"Si–C": 1, "N–H": 1}, "made": {"Si–H": 1}}, "neighbours_Å": "N 2.04, O 2.15, O 2.18, O 2.22, N 2.27", "guest's_Bader_charge_e": 1.46, "cell's_moment_μB": 3.0, "guest's_Hirshfeld_moment_μB": 2.67, "highest_filled_level": {"over_the_film's_valence_edge_eV": 1.64, "share_on_the_guest": 0.83}, "lowest_empty_level": {"over_the_film's_valence_edge_eV": 3.75, "share_on_the_guest": 0.78}, "film's_strain_energy_eV": 6.17, "atoms_within_3.6_Å_of_the_guest_xyz": "N 0.72 -1.34 -1.36; O 1.98 -0.51 0.67; O 0.40 0.96 1.92; O -1.94 0.56 -0.91; N -1.58 -1.26 1.04; H -1.54 -2.11 0.49; Si -2.76 -0.12 0.38; Si 1.63 -0.19 2.25; Si 2.20 -1.66 -0.61; Si 0.24 -1.15 -2.95; Si -1.30 -1.49 2.84; Si -0.67 1.26 3.19; C 0.58 -1.47 3.15"}, "highest_top": {"distance_from_the_lowest_site_Å": 2.4, "film's_bonds_changed_since_then": {"broken": {"Si–H": 1}, "made": {"Si–C": 1, "Si–H": 1}}, "neighbours_Å": "H 1.65, N 1.98, N 2.08", "guest's_Bader_charge_e": 1.26, "cell's_moment_μB": 3.0, "guest's_Hirshfeld_moment_μB": 2.73, "highest_filled_level": {"over_the_film's_valence_edge_eV": 1.82, "share_on_the_guest": 0.8}, "lowest_empty_level": {"over_the_film's_valence_edge_eV": 3.41, "share_on_the_guest": 0.77}, "film's_strain_energy_eV": 6.6, "atoms_within_3.6_Å_of_the_guest_xyz": "H -0.30 1.62 -0.05; N 1.48 0.71 -1.10; N -1.22 0.52 1.60; H -1.96 -0.19 1.64; Si -1.78 2.00 0.47; O 1.33 -2.71 0.06; Si 2.97 0.70 -0.31; Si 0.97 1.17 -2.67; O -0.58 0.72 -2.98; Si -0.60 0.71 3.23; O -1.35 2.99 -0.83; O 2.90 1.77 0.95; Si 2.65 -2.22 0.91; N 3.48 -0.77 0.48"}, "hops": [{"top_eV": 1.44, "neighbours_at_the_top_Å": "H 1.65, O 2.12, N 2.28, O 2.35", "next_site_eV": 0.06, "neighbours_there_Å": "H 1.69, N 2.12, O 2.22, O 2.24, O 2.27, N 2.68", "guest_moves_Å": 0.4, "film's_largest_move_Å": 3.9, "lesser_sites_passed": 2}, {"top_eV": 1.64, "neighbours_at_the_top_Å": "H 1.65, N 1.98, N 2.08", "next_site_eV": 0.43, "neighbours_there_Å": "H 1.74, N 1.98, N 2.08", "guest_moves_Å": 2.8, "film's_largest_move_Å": 4.4, "lesser_sites_passed": 4}, {"top_eV": 0.94, "neighbours_at_the_top_Å": "H 1.73, N 2.08, N 2.30, O 2.31", "next_site_eV": 0.49, "neighbours_there_Å": "H 1.71, N 2.08, O 2.20, O 2.67", "guest_moves_Å": 1.6, "film's_largest_move_Å": 2.2, "lesser_sites_passed": 2}, {"top_eV": 1.4, "top_is": "the highest point of a pull or a band, as no saddle converged", "neighbours_at_the_top_Å": "H 1.67, O 2.34, N 2.57, N 2.72, N 2.77, O 2.77", "next_site_eV": 0.36, "neighbours_there_Å": "H 1.71, N 2.13, O 2.20, O 2.29", "guest_moves_Å": 1.4, "film's_largest_move_Å": 4.6, "lesser_sites_passed": 2}, {"top_eV": 1.48, "neighbours_at_the_top_Å": "H 1.69, O 2.06, O 2.48, O 2.53, Si 2.68", "next_site_eV": 0.76, "neighbours_there_Å": "H 1.71, O 2.20, O 2.22, N 2.37, O 2.39, O 2.56", "guest_moves_Å": 6.9, "film's_largest_move_Å": 4.1, "lesser_sites_passed": 4}, {"top_eV": 1.55, "neighbours_at_the_top_Å": "H 1.70, O 2.24, H 2.25, O 2.26, O 2.68, N 2.70", "next_site_eV": 1.31, "neighbours_there_Å": "H 1.72, O 2.12, O 2.12, N 2.13, O 2.26", "guest_moves_Å": 3.6, "film's_largest_move_Å": 4.5, "lesser_sites_passed": 2}], "film's_bonds_changed_at_the_end": {"broken": {"Si–H": 1}, "made": {"Si–C": 1}}, "lasting_change_in_the_film_eV": -0.7}}, "cell 2": {"search": "10 paths that a learned potential proposed, 520 pulls (76 of them drawing together atoms of the film that had lost a bond) and 15 bands met 294 sites and 72 converged saddles, in 22,019 force calls, of which the last 4,287 gained little or nothing.", "barrier_eV": {"r²SCAN": 2.5, "r²SCAN+rVV10": 2.51, "PBEsol": 2.6, "HSE06": 2.38, "DD-PBE0": 2.34}, "r²SCAN": {"lowest_site": {"film's_bonds_changed": {"broken": {"N–H": 2}, "made": {"H–H": 1}}, "neighbours_Å": "H 1.95, N 2.03, O 2.12, N 2.13, O 2.33", "guest's_Bader_charge_e": 1.42, "cell's_moment_μB": 3.0, "guest's_Hirshfeld_moment_μB": 2.64, "highest_filled_level": {"over_the_film's_valence_edge_eV": 1.73, "share_on_the_guest": 0.8}, "lowest_empty_level": {"over_the_film's_valence_edge_eV": 4.05, "share_on_the_guest": 0.7}, "film's_strain_energy_eV": 6.1, "atoms_within_3.6_Å_of_the_guest_xyz": "H -0.49 1.58 -1.02; H -1.19 1.24 -0.98; N 0.01 -1.55 -1.31; O 1.11 -1.56 0.92; N 1.67 0.95 0.92; O -0.71 1.23 1.85; Si 2.16 -0.51 1.63; Si 0.74 -2.68 -0.24; Si 0.81 1.96 1.94; Si -0.88 -1.78 -2.72; O -2.70 -0.20 2.03; Si -1.68 0.61 3.04"}, "highest_top": {"distance_from_the_lowest_site_Å": 6.2, "film's_bonds_changed_since_then": {"broken": {"N–H": 1, "H–H": 1}, "made": {"N–H": 2}}, "neighbours_Å": "H 1.70, H 2.16, N 2.18, N 2.44, O 2.72", "guest's_Bader_charge_e": 1.33, "cell's_moment_μB": 3.0, "guest's_Hirshfeld_moment_μB": 2.75, "highest_filled_level": {"over_the_film's_valence_edge_eV": 1.31, "share_on_the_guest": 0.78}, "lowest_empty_level": {"over_the_film's_valence_edge_eV": 2.9, "share_on_the_guest": 0.84}, "film's_strain_energy_eV": 6.1, "atoms_within_3.6_Å_of_the_guest_xyz": "H 0.35 0.31 1.63; H -1.88 -0.60 0.87; N 1.72 -1.01 -0.88; N -0.67 -0.30 -2.33; C -2.58 -0.59 0.00; O -0.97 -2.45 -0.66; Si -1.85 -1.35 -1.54; Si 1.01 -0.88 -2.44; H -3.03 0.39 -0.08; O 2.73 1.48 -0.92; Si 3.20 -0.07 -0.71; Si 2.18 -2.69 -0.28"}, "hops": [{"top_eV": 1.87, "top_is": "the highest point of a pull or a band, as no saddle converged", "neighbours_at_the_top_Å": "O 2.10, N 2.12, N 2.13, O 2.21, H 2.33", "next_site_eV": 0.85, "neighbours_there_Å": "H 1.72, N 2.17, O 2.23, N 2.31, H 2.33, O 2.48", "guest_moves_Å": 0.3, "film's_largest_move_Å": 3.1, "lesser_sites_passed": 3}, {"top_eV": 2.28, "top_is": "the highest point of a pull or a band, as no saddle converged", "neighbours_at_the_top_Å": "H 1.71, N 2.10, N 2.16, O 2.79", "next_site_eV": 0.62, "neighbours_there_Å": "H 1.92, N 2.05, O 2.10, N 2.18", "guest_moves_Å": 3.2, "film's_largest_move_Å": 4.7, "lesser_sites_passed": 2}, {"top_eV": 1.28, "neighbours_at_the_top_Å": "H 1.77, H 1.84, N 2.08, O 2.11", "next_site_eV": 0.63, "neighbours_there_Å": "H 1.70, N 2.06, O 2.19, N 2.32", "guest_moves_Å": 0.3, "film's_largest_move_Å": 2.5}, {"top_eV": 1.04, "top_is": "the highest point of a pull or a band, as no saddle converged", "neighbours_at_the_top_Å": "H 1.69, O 2.13, N 2.20, N 2.33", "next_site_eV": 0.45, "neighbours_there_Å": "H 1.71, N 2.05, O 2.27, N 2.35", "guest_moves_Å": 0.6, "film's_largest_move_Å": 3.0}, {"top_eV": 2.5, "neighbours_at_the_top_Å": "H 1.70, H 2.16, N 2.18, N 2.44, O 2.72", "next_site_eV": 1.5, "neighbours_there_Å": "H 1.70, O 2.11, O 2.15, O 2.15", "guest_moves_Å": 7.0, "film's_largest_move_Å": 5.7, "lesser_sites_passed": 5}, {"top_eV": 2.12, "neighbours_at_the_top_Å": "H 1.67, O 2.09, O 2.17, O 2.53, O 2.79", "next_site_eV": 2.05, "neighbours_there_Å": "H 1.65, O 2.10, O 2.11, O 2.41", "guest_moves_Å": 1.9, "film's_largest_move_Å": 2.8}], "film's_bonds_changed_at_the_end": {"broken": {"N–H": 1, "H–H": 1}, "made": {"N–H": 2}}, "lasting_change_in_the_film_eV": 2.48}}, "cell 3": {"search": "15 paths that a learned potential proposed, 359 pulls (66 of them drawing together atoms of the film that had lost a bond) and 12 bands met 213 sites and 50 converged saddles, in 15,182 force calls, of which the last 7,205 gained little or nothing.", "barrier_eV": {"r²SCAN": 3.26, "r²SCAN+rVV10": 3.24, "PBEsol": 2.91, "HSE06": 3.27, "DD-PBE0": 3.59}, "r²SCAN": {"lowest_site": {"film's_bonds_changed": {"broken": {"Si–C": 1}}, "neighbours_Å": "C 2.15, O 2.21, O 2.38, Si 2.47, O 2.54, O 2.73", "guest's_Bader_charge_e": 1.26, "cell's_moment_μB": 3.0, "guest's_Hirshfeld_moment_μB": 2.7, "highest_filled_level": {"over_the_film's_valence_edge_eV": 2.72, "share_on_the_guest": 0.8}, "film's_strain_energy_eV": 3.31, "atoms_within_3.6_Å_of_the_guest_xyz": "C 1.18 -0.72 -1.65; O -0.72 1.78 -1.09; O -2.24 -0.15 -0.80; Si 1.04 1.75 1.40; O -0.95 -1.88 1.43; H 1.41 -1.74 -1.29; H 0.47 -0.90 -2.48; O -1.36 0.45 2.32; Si -1.92 1.01 -1.93; O -0.40 2.72 1.35; Si -1.36 2.90 0.07; Si -1.28 -1.08 2.88; O 1.24 1.29 3.03"}, "highest_top": {"distance_from_the_lowest_site_Å": 10.4, "film's_bonds_changed_since_then": {"broken": {"Si–O": 1, "C–H": 1}, "made": {"Si–H": 1, "Si–C": 1}}, "neighbours_Å": "O 1.86, O 2.04, O 2.05, N 2.09", "guest's_Bader_charge_e": 1.41, "cell's_moment_μB": 3.0, "guest's_Hirshfeld_moment_μB": 2.56, "highest_filled_level": {"over_the_film's_valence_edge_eV": 2.62, "share_on_the_guest": 0.69}, "lowest_empty_level": {"over_the_film's_valence_edge_eV": 4.08, "share_on_the_guest": 0.75}, "film's_strain_energy_eV": 7.34, "atoms_within_3.6_Å_of_the_guest_xyz": "O -0.78 0.36 -1.65; O 0.59 1.77 0.82; O -1.69 -1.12 0.30; N 1.67 -0.58 1.11; Si -2.11 -0.45 -1.27; Si 2.05 1.13 1.27; H -1.40 2.54 -0.53; Si -0.13 3.03 -0.04; Si -1.65 -1.63 2.00; O -0.15 -2.39 2.00; Si 1.20 -1.62 2.43; Si 2.84 -1.39 0.08; N 2.84 -0.45 -1.36; O -3.21 0.71 -0.80; O 3.13 1.63 0.21; O 0.84 -1.72 -3.00"}, "hops": [{"top_eV": 2.49, "neighbours_at_the_top_Å": "C 2.09, O 2.10, N 2.29, Si 2.48", "next_site_eV": 0.17, "neighbours_there_Å": "C 2.07, O 2.18, Si 2.54", "guest_moves_Å": 1.2, "film's_largest_move_Å": 4.0, "lesser_sites_passed": 2}, {"top_eV": 3.21, "neighbours_at_the_top_Å": "O 1.93, N 2.34", "next_site_eV": 1.45, "neighbours_there_Å": "O 1.87, H 1.94, O 2.29, Si 2.38", "guest_moves_Å": 3.3, "film's_largest_move_Å": 2.2, "lesser_sites_passed": 4}, {"top_eV": 2.91, "neighbours_at_the_top_Å": "O 2.06, C 2.16, O 2.22, Si 2.25, N 2.26, Si 2.40, N 2.55", "next_site_eV": 1.06, "neighbours_there_Å": "C 2.12, O 2.13, N 2.31, Si 2.40", "guest_moves_Å": 1.8, "film's_largest_move_Å": 3.0, "lesser_sites_passed": 12}, {"top_eV": 2.28, "neighbours_at_the_top_Å": "H 1.73, C 1.90, O 2.20, N 2.31, Si 2.47, O 2.78", "next_site_eV": 0.69, "neighbours_there_Å": "H 1.77, C 2.14, O 2.16, N 2.25, O 2.43", "guest_moves_Å": 1.0, "film's_largest_move_Å": 2.2}, {"top_eV": 2.62, "neighbours_at_the_top_Å": "H 1.68, H 1.88, O 2.11, O 2.23", "next_site_eV": 1.15, "neighbours_there_Å": "H 1.71, O 2.05, C 2.19", "guest_moves_Å": 3.3, "film's_largest_move_Å": 2.3, "lesser_sites_passed": 2}, {"top_eV": 3.26, "neighbours_at_the_top_Å": "O 1.86, O 2.04, O 2.05, N 2.09", "next_site_eV": 2.83, "neighbours_there_Å": "O 1.92, N 2.11, O 2.27, O 2.28, N 2.38, O 2.58", "guest_moves_Å": 5.8, "film's_largest_move_Å": 6.2, "lesser_sites_passed": 6}], "film's_bonds_changed_at_the_end": {"broken": {"Si–O": 1, "C–H": 1}, "made": {"Si–H": 1, "Si–C": 1}}, "lasting_change_in_the_film_eV": 4.66}}}, "doubts": ["Some of these results are doubtful; see the notes after them."], "notes_on_the_results": {"doubts": ["In cell 2 the guest leaves the film damaged, so a lower way probably exists, which may be a collective one.", "In cell 3 the guest leaves the film damaged, so a lower way probably exists, which may be a collective one."]}, "run_times": ["further relaxations at one charge, in r²SCAN at the searches' cutoff, in our DFT code, 3 runs (123 atoms): 175 to 207 s each on one H100.", "a stretch of the search for hops, in r²SCAN at the searches' cutoff, in our DFT code, 7 runs (123 atoms): 483 to 4,217 s each on one H100.", "bands that could complete a lower chain, in r²SCAN at the searches' cutoff, in our DFT code, 2 runs (123 atoms): 121 to 178 s each on one H100.", "single points in r²SCAN, with the search for lower states, in our DFT code, 12 runs (122 to 123 atoms): 54 to 962 s each on 8 vCPUs (AMD EPYC 9755).", "single points in r²SCAN, then r²SCAN+rVV10, then PBEsol, with the search for lower states, in our DFT code, 8 runs (123 atoms): 237 to 523 s each on 8 vCPUs (AMD EPYC 9755).", "single points in HSE06, then DD-PBE0, with the search for lower states, in our DFT code, 8 runs (123 atoms): 32 to 66 s each on one H100.", "relaxations of the film with the guest taken out, in r²SCAN at the searches' cutoff, in our DFT code, 3 runs (122 atoms): 302 to 522 s each on 4 vCPUs (AMD EPYC 9755).", "searches for saddles and their ends with a learned potential, and not DFT, 4 runs (123 atoms): 558 to 624 s each on one shared H100.", "saddles from proposed paths, in r²SCAN at the searches' cutoff, in our DFT code, 2 runs (123 atoms): 777 to 794 s each on one H100."]}